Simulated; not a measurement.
{"formula": "NaAcS2", "space_group": "I4_1/amd", "property": "band gap", "method": {"name": "HSE06, without phonons or spin–orbit coupling, but for the values that name the coupling", "program": "dft", "known_error": "In our tests on 150 semiconductors to which it gave 1 to 4 eV, HSE06 missed the measured gap by 0.3 eV on average, and was up to about 1 eV too narrow in ionic ones."}, "notes": ["HSE06's band edges were sought on its k-mesh, at points where the ground state's bands lie at or near their edges, and where its own levels pointed to a narrower gap. So a place that symmetry doesn't fix is usually taken from those bands, and is only rough.", "The change that spin–orbit coupling makes to the gap is from HSE06 made self-consistent with it.", "Coordinates of k are in the reciprocal axes of the conventional cell."], "caution": "The crystal's structure or ground state is in some doubt; see the notes after the results.", "values": {"band_gap_eV": 3.52, "gap_type": "indirect", "valence_top_at": "near k = (0.48, 0.48, 0)", "conduction_bottom_at": "zone-boundary point k = (0, 0, 1)", "least_direct_gap_eV": 3.68, "least_direct_gap_at": "Γ", "band_gap_with_spin_orbit_eV": 3.49, "least_direct_gap_with_spin_orbit_eV": 3.53}, "structure": {"origin_choice": 2, "cell": {"a": 5.947, "c": 12.325}, "sites": [["Na", "4a", 0, 0.75, 0.125], ["Ac", "4b", 0, 0.25, 0.375], ["S", "8e", 0, 0.25, 0.133]], "relaxed_in": "r²SCAN+rVV10", "starting_structure": "a calculated one, made by putting other elements into a structure from the Materials Project or the Crystallography Open Database and relaxing it with the learned potential PET-OMat"}, "ground_state": {"method": "r²SCAN+rVV10", "program": "dft", "energy_above_hull_meV_per_atom": 0, "band_gap_eV": 2.99, "band_gap_with_spin_orbit_eV": 2.95, "magnetic_order": "none"}, "notes_on_the_results": {"notes": ["The remaining notes are on the crystal's structure and ground state.", "Only estimates put some other structures of this formula higher, so one may still be lower. They rest partly on a stored DFT result in the DFT code's r²SCAN, shifted by a fit to the scale of the DFT code's r²SCAN+rVV10, and partly on a structure that a learned potential relaxed, and DFT didn't."]}, "run_times": {"this_property": ["HSE06 single point with band energies, 2 runs (8 atoms): 44 s (16 k-points, bands at 1 k-point) and 5.2 min (75 k-points, bands at 6 k-points) on 16 vCPUs (AMD EPYC).", "HSE06+SOC single point with band energies (8 atoms, 16 k-points, bands at 1 k-point): 2.5 min on 32 vCPUs (Intel Xeon).", "Together these used 2.9 vCPU-hours."]}}